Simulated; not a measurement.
{"formula": "Sc5Si2As", "space_group": "I4/mcm", "property": "Bader charges", "method": {"name": "r²SCAN, with Bader's analysis of the density", "program": "our DFT code", "known_error": "In our tests on over 100 crystals, our DFT code's and VASP's mean charges of an element differed by 0.01 e in the median, and by about 0.3 e at most, in perchlorates, where our DFT code's match a calculation with all the electrons."}, "notes": ["Sites are numbered by element in the order of the structure's list, and are given only where an element's atoms differ by 0.05 e or more.", "A Bader charge is not an oxidation state: in a salt it's usually smaller, and in an alloy it also counts how the atoms share the space.", "Our own script averages the atoms' charges, and gives any maximum of the density on a bond between two like atoms of a non-metal or metalloid to those atoms.", "Electrons between the atoms, as in an electride, count as an atom's unless the density has a maximum there.", "The remaining notes are on the crystal's structure and ground state.", "r²SCAN can give a metal moments that are too large, or that the real one lacks, and can choose the wrong order."], "structure": {"cell": {"a": 7.024, "c": 12.686}, "sites": [["Sc", "4c", 0, 0, 0], ["Sc", "16l", 0.1668, 0.6668, 0.1456], ["Si", "8h", 0.3709, 0.8709, 0], ["As", "4a", 0, 0, 0.25]], "relaxed_in": "r²SCAN", "starting_structure": "a calculated one from the Alexandria database"}, "values": {"mean_charges_e": {"Sc": 1.31, "Si": -2.08, "As": -2.18}, "charges_of_unlike_sites_e": {"Sc1": 1.37, "Sc2": 1.3}, "mean_basin_volumes_Å3": {"Sc": 13.3, "Si": 27.4, "As": 32.9}, "electrons_outside_the_atoms_per_formula_unit": 0.22}, "ground_state": {"method": "r²SCAN", "program": "our DFT code", "energy_above_hull_meV_per_atom": 67, "magnetic_order": "ferromagnetic"}, "notes_on_the_results": {"notes": ["The density has maxima away from the nuclei, whose 0.22 electrons per formula unit belong to no atom."]}, "run_times": {"this_property": ["Our DFT code, r²SCAN single point with Bader charges (16 atoms, 288 k-points, spin-polarised): 23 s on 16 vCPUs (AMD EPYC)."]}}